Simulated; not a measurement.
{"material": "amorphous SiO₂/largely crystalline HfO₂ with an oxide layer of 75% In and 25% V", "family": "dipole layers between amorphous silica and largely crystalline hafnia", "design": {"dopant": "In", "codopant": "V", "share": 25}, "added_cations_1e14_per_cm2": {"In": 5.44, "V": 1.81}, "method": "Learned potentials made this structure. NEP89 quenched the two films, and PET-MAD relaxed them, and then, with every mass set to 25 u, melted the middle of the stack at 5000 K, held it at 3200 K for 4.5 ps, cooled it to 1400 K in 9 ps and then to 100 K, and relaxed it. r²SCAN at 500 eV (PAW, Γ point, dipole correction) then relaxed it for up to 12 steps, towards 0.12 eV/Å. Atoms tagged 0 stayed where the potentials put them, and those tagged 2 moved as one body. The undoped stacks' and crystalline oxides' values were calculated beforehand in the DFT code, with the same PAW files. A threshold shift is the vacuum step of a blank, which is the same stack with a layer of HfO₂, less this stack's.", "check_against_measurements": "This method missed its check: for six elements, differences between mean shifts were 0.32 V off, where 0.25 was allowed and predicting no change gives 0.44. That supports a large change's direction, and not its size. The other quantities are unchecked. No measured shift was compared for In. No measured shift was compared for V.", "limits": "There is no silicon channel, gate metal or fixed charge, and the layer was put at the interface by hand. The potentials have no explicit long-range electrostatics. PET-MAD's energies favour large dipoles more than r²SCAN's do, so it probably exaggerates differences between layers. The slab's free faces can set its gap. The melt's height is fixed by an assumed volume for each oxide, which the added thickness mostly repeats.", "note": "This is one small glass. Its step scatters from glass to glass by 0.6 to 1.2 V, depending on the layer, so only the mean of many is a prediction. A state's shares are as the DFT code divides it among the atoms, and another division would give other shares.", "zero_of_the_shifts": "The blank only adds HfO₂ to HfO₂, which should shift nothing, yet its vacuum step lies 0.26 ± 0.05 V from that of the stack with no layer, for an unknown cause. So the zero of these shifts is unsure by about that much, and those from the blank were mostly more negative than the measured ones. This layer's mean shift is negative from the blank and positive from the stack with no layer, so the calculation doesn't show which way it moves a threshold.", "threshold_shift_of_all_cells_V": {"mean": -0.093, "standard_error": 0.066, "cells": 123, "mean_from_the_stack_with_no_layer": 0.174}, "r2SCAN": {"vacuum_step_hafnia_less_silica_eV": -1.317, "slab_gap_eV": 2.015, "highest_filled_state_shares": {"Si": 0.03, "O": 0.95, "Hf": 0.0, "In": 0.02, "V": 0.0}, "lowest_empty_state_shares": {"Si": 0.0, "O": 0.27, "Hf": 0.03, "In": 0.01, "V": 0.69}, "threshold_shift_V": -0.704, "largest_force_left_eV_per_angstrom": 0.043, "dopants": {"In": {"effective_coordination_number": 5.0, "oxygen_bond_angstrom": 2.142, "share_of_its_oxygens_on_Si": 0.12, "share_of_its_oxygens_on_Hf": 0.75}, "V": {"effective_coordination_number": 4.02, "oxygen_bond_angstrom": 1.736, "share_of_its_oxygens_on_Si": 0.0, "share_of_its_oxygens_on_Hf": 0.78}}, "Si_O_Si_bridges": 46, "oxygens_on_one_Si": 4, "O_O_bonds": 0}, "structure_from_the_learned_potentials": {"cell_angstrom": [10.5, 10.5, 29.0], "elements": "Si O O Si O O Si O O O O O O O O O O O Si Si O Si O O O O Si Si O O Si O O Si Si O Si O Si Si O O O O Si Si O O O O O O O Si Si O O O Si Si Si O O Si O O O Si O O O Si O Hf Hf O Hf O O O Hf O O Hf O O O O O O Hf Hf Hf O O O O Hf O Hf Hf O O Hf Hf O O Hf O Hf Hf O Hf O Hf O Hf O O O O O Hf O O Hf O O O Hf O O O O O O O O O O O Hf O Hf In In O O In O O In O V O In O V O O O O O In O O", "tags": "1101100101110010011011110110010001000101000001111001001000110110100010101112221221122122211212112222111212211222211211112211221211212112212211121111111111111111111111", "positions_angstrom": [[4.234, 9.641, 11.37], [3.482, 6.73, 9.661], [6.627, 9.704, 5.309], [9.487, 1.132, 10.884], [7.864, 6.336, 12.018], [6.718, 4.893, 7.502], [4.509, 2.993, 8.216], [5.888, 2.908, 9.052], [7.6, 8.615, 7.6], [5.514, 2.467, 17.697], [5.322, 5.75, 11.321], [7.056, 9.556, 10.151], [5.556, 5.339, 5.165], [1.045, 4.351, 5.826], [4.13, 9.83, 9.786], [8.348, 3.036, 8.166], [1.243, 9.675, 5.44], [7.476, 4.642, 10.118], [1.411, 4.954, 12.032], [0.204, 8.68, 6.216], [4.262, 8.094, 11.767], [7.11, 10.168, 11.661], [2.852, 10.324, 12.015], [0.151, 0.535, 11.913], [4.457, 6.346, 7.285], [8.007, 1.037, 11.527], [3.927, 6.594, 11.213], [7.862, 9.688, 6.385], [9.864, 2.401, 6.129], [1.497, 4.17, 10.581], [4.021, 10.445, 8.325], [7.293, 3.114, 5.717], [2.915, 6.08, 5.192], [0.932, 2.885, 9.798], [3.371, 5.82, 8.348], [4.822, 3.277, 6.636], [7.117, 3.914, 8.746], [9.624, 0.197, 9.533], [1.555, 5.878, 6.082], [6.856, 5.963, 10.821], [3.652, 4.265, 8.765], [3.831, 10.454, 5.205], [1.917, 5.953, 7.663], [3.85, 1.557, 8.415], [6.113, 4.17, 6.164], [1.521, 0.204, 11.096], [6.817, 7.073, 9.638], [10.494, 5.792, 12.026], [5.507, 10.426, 12.017], [1.891, 1.73, 6.058], [5.171, 9.845, 7.344], [1.796, 1.517, 10.173], [8.015, 0.734, 6.874], [0.844, 2.901, 6.562], [9.112, 5.715, 12.871], [9.223, 9.119, 5.707], [2.683, 10.059, 7.49], [0.941, 3.118, 8.176], [10.363, 9.249, 9.323], [7.668, 8.368, 9.221], [2.395, 0.167, 6.003], [2.704, 5.969, 12.031], [9.223, 6.731, 14.181], [8.362, 2.306, 6.695], [1.208, 9.341, 10.242], [4.749, 7.971, 5.286], [0.517, 7.113, 5.824], [4.431, 6.442, 5.671], [9.225, 8.15, 9.688], [0.293, 8.938, 7.823], [9.937, 2.609, 10.42], [5.069, 9.499, 5.744], [10.165, 0.453, 20.236], [8.8, 1.087, 18.732], [1.188, 1.997, 19.647], [3.617, 9.156, 22.015], [4.734, 7.407, 22.304], [6.1, 0.404, 23.776], [10.418, 9.002, 15.39], [3.616, 5.661, 22.016], [4.732, 0.406, 22.302], [7.842, 4.85, 16.091], [4.857, 5.914, 17.447], [7.398, 9.15, 23.405], [3.617, 2.158, 22.014], [10.058, 1.804, 14.518], [8.868, 5.653, 22.016], [6.144, 2.15, 21.818], [8.542, 0.4, 23.827], [10.074, 7.456, 20.168], [6.215, 5.974, 15.886], [2.149, 9.154, 23.409], [3.939, 3.932, 17.976], [3.293, 3.908, 23.828], [6.982, 0.15, 18.467], [8.403, 1.841, 16.871], [8.542, 3.899, 23.826], [4.732, 3.909, 22.302], [8.547, 7.402, 23.833], [7.394, 2.149, 23.402], [8.169, 8.517, 14.604], [4.548, 9.076, 18.142], [7.926, 10.163, 15.682], [2.147, 2.156, 23.404], [0.863, 5.745, 19.675], [0.851, 3.907, 23.778], [8.869, 9.15, 22.015], [3.64, 7.268, 18.539], [4.82, 3.765, 19.989], [9.986, 7.402, 22.307], [9.982, 3.901, 22.303], [0.898, 9.145, 21.825], [7.397, 5.651, 23.405], [5.028, 0.441, 20.198], [0.885, 9.14, 19.716], [3.298, 7.409, 23.835], [5.968, 2.194, 19.679], [2.554, 5.351, 18.621], [7.901, 2.525, 19.605], [8.503, 7.524, 16.786], [6.145, 9.148, 21.821], [6.105, 7.402, 23.778], [8.625, 3.138, 15.058], [0.156, 1.522, 18.008], [6.101, 3.905, 23.776], [2.146, 5.657, 23.408], [6.472, 7.701, 15.026], [0.894, 2.15, 21.82], [9.789, 9.288, 18.303], [6.528, 0.939, 16.436], [6.145, 5.652, 21.82], [2.089, 7.515, 19.837], [0.895, 5.65, 21.822], [0.312, 3.838, 20.023], [1.271, 6.65, 15.736], [3.293, 0.408, 23.826], [8.866, 2.149, 22.012], [5.38, 5.051, 14.477], [0.855, 7.401, 23.783], [0.851, 0.406, 23.777], [2.195, 0.088, 19.478], [5.902, 9.186, 19.632], [4.828, 7.492, 20.111], [9.983, 0.401, 22.303], [4.724, 3.178, 14.571], [3.234, 0.147, 14.414], [2.048, 8.604, 17.456], [1.482, 4.057, 13.313], [9.814, 5.812, 16.088], [3.277, 2.033, 13.749], [6.626, 2.291, 14.939], [3.195, 0.304, 17.614], [7.522, 7.93, 19.224], [8.981, 7.721, 18.42], [4.628, 0.365, 16.004], [10.166, 0.501, 16.062], [2.806, 2.366, 18.561], [1.478, 8.282, 15.79], [2.697, 8.686, 14.674], [3.295, 3.59, 16.117], [10.383, 3.888, 15.92], [7.77, 9.264, 12.814], [8.742, 4.248, 13.419], [1.522, 2.917, 14.978], [1.833, 0.738, 15.961], [10.038, 6.147, 18.179]]}, "structure_after_r2SCAN": {"cell_angstrom": [10.5, 10.5, 29.0], "elements": "Si O O Si O O Si O O O O O O O O O O O Si Si O Si O O O O Si Si O O Si O O Si Si O Si O Si Si O O O O Si Si O O O O O O O Si Si O O O Si Si Si O O Si O O O Si O O O Si O Hf Hf O Hf O O O Hf O O Hf O O O O O O Hf Hf Hf O O O O Hf O Hf Hf O O Hf Hf O O Hf O Hf Hf O Hf O Hf O Hf O O O O O Hf O O Hf O O O Hf O O O O O O O O O O O Hf O Hf In In O O In O O In O V O In O V O O O O O In O O", "tags": "1101100101110010011011110110010001000101000001111001001000110110100010101112221221122122211212112222111212211222211211112211221211212112212211121111111111111111111111", "positions_angstrom": [[4.206, 9.667, 11.359], [3.468, 6.752, 9.647], [6.627, 9.704, 5.309], [9.461, 1.175, 10.843], [7.809, 6.465, 11.938], [6.718, 4.893, 7.502], [4.509, 2.993, 8.216], [5.888, 2.911, 9.052], [7.6, 8.615, 7.6], [5.353, 2.66, 17.551], [5.287, 5.77, 11.288], [7.013, 9.6, 10.096], [5.556, 5.339, 5.165], [1.045, 4.351, 5.826], [4.099, 9.82, 9.776], [8.348, 3.036, 8.166], [1.243, 9.675, 5.44], [7.455, 4.674, 10.108], [1.34, 5.058, 11.968], [0.204, 8.68, 6.216], [4.249, 8.124, 11.762], [7.071, 10.242, 11.588], [2.823, 10.36, 11.993], [0.11, 0.571, 11.885], [4.457, 6.346, 7.285], [7.96, 1.114, 11.44], [3.902, 6.631, 11.201], [7.862, 9.688, 6.385], [9.864, 2.401, 6.129], [1.462, 4.244, 10.541], [4.021, 10.445, 8.325], [7.293, 3.114, 5.717], [2.915, 6.08, 5.192], [0.921, 2.929, 9.794], [3.371, 5.82, 8.348], [4.822, 3.277, 6.636], [7.117, 3.914, 8.746], [9.616, 0.232, 9.499], [1.555, 5.878, 6.082], [6.811, 6.002, 10.774], [3.652, 4.265, 8.765], [3.831, 10.454, 5.205], [1.917, 5.953, 7.663], [3.85, 1.557, 8.415], [6.113, 4.17, 6.164], [1.49, 0.244, 11.078], [6.764, 7.102, 9.588], [10.445, 5.932, 11.917], [5.476, 10.479, 11.973], [1.891, 1.73, 6.058], [5.171, 9.845, 7.344], [1.789, 1.571, 10.189], [8.015, 0.734, 6.874], [0.844, 2.901, 6.562], [9.068, 5.856, 12.775], [9.223, 9.119, 5.707], [2.683, 10.059, 7.49], [0.941, 3.118, 8.176], [10.34, 9.272, 9.312], [7.643, 8.39, 9.211], [2.395, 0.167, 6.003], [2.665, 6.026, 12.012], [9.169, 6.873, 14.08], [8.362, 2.306, 6.695], [1.182, 9.377, 10.235], [4.749, 7.971, 5.286], [0.517, 7.113, 5.824], [4.431, 6.442, 5.671], [9.195, 8.188, 9.7], [0.293, 8.938, 7.823], [9.924, 2.652, 10.401], [5.069, 9.499, 5.744], [9.99, 0.66, 20.086], [8.622, 1.35, 18.608], [1.02, 2.212, 19.498], [3.432, 9.369, 21.87], [4.549, 7.621, 22.158], [5.914, 0.618, 23.631], [10.313, 9.132, 15.252], [3.43, 5.874, 21.87], [4.547, 0.62, 22.156], [7.715, 5.016, 15.95], [4.707, 6.09, 17.32], [7.212, 9.363, 23.259], [3.432, 2.372, 21.868], [9.917, 1.931, 14.442], [8.682, 5.867, 21.87], [5.958, 2.364, 21.672], [8.357, 0.614, 23.681], [9.89, 7.674, 20.015], [6.089, 6.145, 15.772], [1.964, 9.368, 23.263], [3.782, 4.141, 17.836], [3.108, 4.122, 23.682], [6.83, 0.379, 18.372], [8.22, 2.059, 16.756], [8.356, 4.112, 23.68], [4.546, 4.122, 22.156], [8.361, 7.616, 23.687], [7.209, 2.363, 23.257], [8.104, 8.651, 14.534], [4.4, 9.267, 18.002], [7.821, 10.322, 15.592], [1.961, 2.37, 23.258], [0.707, 5.946, 19.533], [0.665, 4.12, 23.632], [8.683, 9.363, 21.87], [3.478, 7.456, 18.401], [4.648, 3.97, 19.842], [9.801, 7.615, 22.162], [9.797, 4.115, 22.157], [0.712, 9.359, 21.679], [7.212, 5.864, 23.259], [4.84, 0.65, 20.047], [0.715, 9.344, 19.586], [3.113, 7.622, 23.689], [5.798, 2.402, 19.538], [2.39, 5.545, 18.488], [7.727, 2.781, 19.472], [8.369, 7.679, 16.654], [5.96, 9.362, 21.675], [5.92, 7.616, 23.632], [8.491, 3.29, 14.944], [-0.008, 1.743, 17.862], [5.915, 4.118, 23.63], [1.961, 5.87, 23.262], [6.384, 7.851, 14.893], [0.708, 2.364, 21.674], [9.656, 9.479, 18.122], [6.392, 1.122, 16.303], [5.959, 5.865, 21.674], [1.923, 7.723, 19.694], [0.709, 5.864, 21.676], [0.142, 4.046, 19.874], [1.176, 6.762, 15.606], [3.107, 0.621, 23.681], [8.681, 2.363, 21.866], [5.242, 5.215, 14.378], [0.67, 7.615, 23.638], [0.666, 0.62, 23.632], [2.017, 0.284, 19.318], [5.73, 9.394, 19.496], [4.66, 7.701, 19.973], [9.797, 0.614, 22.157], [4.572, 3.346, 14.438], [3.107, 0.287, 14.314], [1.929, 8.757, 17.288], [1.326, 4.173, 13.256], [9.706, 5.95, 15.98], [3.147, 2.168, 13.63], [6.488, 2.446, 14.788], [3.071, 0.505, 17.498], [7.368, 8.168, 19.076], [8.832, 7.925, 18.286], [4.504, 0.525, 15.886], [10.038, 0.615, 15.979], [2.646, 2.569, 18.435], [1.372, 8.396, 15.64], [2.597, 8.816, 14.538], [3.149, 3.745, 15.987], [10.244, 4.018, 15.846], [7.765, 9.358, 12.726], [8.686, 4.389, 13.305], [1.376, 3.031, 14.91], [1.705, 0.893, 15.851], [9.89, 6.348, 18.048]]}, "run_times": ["melt and quench of 2 cells with the learned potential PET-MAD, 64 runs (166 atoms): 2,128 to 5,548 s each on 4 vCPUs (AMD EPYC, Intel Xeon).", "r²SCAN relaxation, 127 runs (166 atoms): 118 to 1,987 s each on 16 vCPUs (AMD EPYC, Intel Xeon).", "HSE06 single point, 4 runs (166 atoms): 522 to 996 s each on 16 vCPUs (AMD EPYC, Intel Xeon)."]}